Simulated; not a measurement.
{"series": "SiHOCH(CH2N(CH3)2)(CH3)* → SiOCH(CH2N(CH3)2)(CH3)* + H*, on the clean faces of conductors", "what_changes": "the face", "about": "These values are gathered from the members' own records, and the series may have further members that aren't given here. A pair of members is compared in the methods that have both. The methods disagree on it if two put it in opposite orders, each by more than any stated margin, and it's otherwise too close to tell if one is within that margin. Signs are counted likewise. A percentage is null where the mean size is within the margin. Agreement between methods doesn't show that they're right.", "quantities": [{"quantity": "the reaction's energy, in eV", "methods_and_checks": ["Plane-wave PAW DFT. rev-vdW-DF2 made the structures and vibrations, from starts that learned potentials proposed, and r²SCAN+rVV10, optB88-vdW and RPBE are single points on those structures. optB88-vdW is close kin to rev-vdW-DF2, so their agreement shows little, and RPBE has no dispersion, so it binds large fragments too weakly. A star marks what is adsorbed. Each fragment is alone in its cell on a clean face, where a film that grows is crowded and rough. Energies are electronic, with no zero-point energy unless they say so. Against 9 binding energies of H, O and small molecules on Ru, Rh and Ir, derived from measurements, the mean absolute error was 0.33 eV (29% of the mean size) in rev-vdW-DF2, 0.49 (43%) in r²SCAN+rVV10, 0.33 (29%) in optB88-vdW and 0.29 (25%) in RPBE. In rev-vdW-DF2, all of them were too strong. RPBE's error is mostly that of NH₃ and two alkanes, which it binds too weakly or not at all. In rev-vdW-DF2, 7 differences between them of over 0.2 eV (0.61 on average) were 25% off, and 100% had the right sign. So rev-vdW-DF2 missed our pass mark (0.2 eV and 25%, with differences under 50% off and 85% right in sign). Trends between faces are barely tested. No measured case had a halogen, a precursor or a large ligand, or was on Mo or a compound."], "members": [{"member": "Cu(111)", "rev-vdW-DF2": 0.16, "r²SCAN+rVV10": 0.05, "optB88-vdW": 0.23, "RPBE": 0.09}, {"member": "Ni(111)", "rev-vdW-DF2": -0.39, "r²SCAN+rVV10": -0.31, "optB88-vdW": -0.37, "RPBE": -0.36}, {"member": "NiSi(010)", "rev-vdW-DF2": -0.27, "r²SCAN+rVV10": -0.28, "optB88-vdW": -0.2, "RPBE": -0.42}, {"member": "NiSi(111)", "note": "SiHOCH(CH2N(CH3)2)(CH3)* moves an atom of the slab by 1.09 Å, so it doesn't simply lie on the face as that was cut.", "rev-vdW-DF2": -1.07, "r²SCAN+rVV10": -1.23, "optB88-vdW": -1.05, "RPBE": -1.3}, {"member": "NiSi₂(111)", "rev-vdW-DF2": -0.09, "r²SCAN+rVV10": -0.09, "optB88-vdW": -0.11, "RPBE": -0.01}, {"member": "δ-Ni₂Si(100)", "rev-vdW-DF2": -0.08, "r²SCAN+rVV10": -0.25, "optB88-vdW": 0.08, "RPBE": -0.21}], "agreement": {"margin": 0.05, "all methods but RPBE": {"on_each_member's_sign": {"agree": 4, "disagree": 1, "too_close_to_tell": 1}, "on_each_pair's_order": {"agree": 12, "disagree": 1, "too_close_to_tell": 2}}, "all methods": {"on_each_member's_sign": {"agree": 3, "disagree": 1, "too_close_to_tell": 2}, "on_each_pair's_order": {"agree": 12, "disagree": 2, "too_close_to_tell": 1}}, "r²SCAN+rVV10 against rev-vdW-DF2": {"on_each_member's_sign": {"agree": 5, "disagree": 0, "too_close_to_tell": 1}, "on_each_pair's_order": {"agree": 12, "disagree": 0, "too_close_to_tell": 3}, "mean_difference": -0.0617, "mean_absolute_difference_as_percent_of_the_mean_size": 25.7, "mean_absolute_difference_in_changes_between_members_as_percent_of_their_mean_size": 25.2}, "optB88-vdW against rev-vdW-DF2": {"on_each_member's_sign": {"agree": 5, "disagree": 1}, "on_each_pair's_order": {"agree": 14, "disagree": 0, "too_close_to_tell": 1}, "mean_difference": 0.0533, "mean_absolute_difference_as_percent_of_the_mean_size": 17.5, "mean_absolute_difference_in_changes_between_members_as_percent_of_their_mean_size": 15.2}, "RPBE against rev-vdW-DF2": {"on_each_member's_sign": {"agree": 5, "disagree": 0, "too_close_to_tell": 1}, "on_each_pair's_order": {"agree": 13, "disagree": 1, "too_close_to_tell": 1}, "mean_difference": -0.0783, "mean_absolute_difference_as_percent_of_the_mean_size": 33.5, "mean_absolute_difference_in_changes_between_members_as_percent_of_their_mean_size": 29.6}}}, {"quantity": "the barrier, as the rise from the reactants to the highest of them, the top and the products, in eV", "methods_and_checks": ["Plane-wave PAW DFT. rev-vdW-DF2 made the structures and vibrations, from starts that learned potentials proposed, and r²SCAN+rVV10, optB88-vdW and RPBE are single points on those structures. optB88-vdW is close kin to rev-vdW-DF2, so their agreement shows little, and RPBE has no dispersion, so it binds large fragments too weakly. A star marks what is adsorbed. Each fragment is alone in its cell on a clean face, where a film that grows is crowded and rough. Energies are electronic, with no zero-point energy unless they say so. Against 15 barriers of small molecules on Ru, Rh, Ir and NiAl, derived from measurements (three are those of functionals that match molecular beams, one of them RPBE), the mean absolute error was 0.41 eV (46% of the mean size) in rev-vdW-DF2, 0.50 (55%) in r²SCAN+rVV10, 0.35 (39%) in optB88-vdW and 0.16 (18%) in RPBE. On average rev-vdW-DF2 put the 7 from the gas 0.56 eV (77%) too low, the 5 splittings on the surface 0.29 eV (31%) too low and the 3 recombinations 0.28 eV (22%) too high. In rev-vdW-DF2, 29 differences between them of over 0.2 eV (0.87 on average) were 58% off, and 86% had the right sign. So rev-vdW-DF2 missed our pass mark (0.2 eV and 25%, with differences under 50% off and 85% right in sign). RPBE met it. Trends between faces are barely tested. No measured case had a halogen, a precursor or a large ligand, or was on Mo or a silicide."], "members": [{"member": "Cu(111)", "rev-vdW-DF2": 0.54, "r²SCAN+rVV10": 0.47, "optB88-vdW": 0.62, "RPBE": 0.46}, {"member": "Ni(111)", "rev-vdW-DF2": 0.04, "r²SCAN+rVV10": 0.07, "optB88-vdW": 0.06, "RPBE": 0.05}, {"member": "NiSi(010)", "note": "The top moves an atom of the slab by 1.44 Å, so it doesn't simply lie on the face as that was cut. ", "rev-vdW-DF2": 0.63, "r²SCAN+rVV10": 0.71, "optB88-vdW": 0.68, "RPBE": 0.61}, {"member": "NiSi(111)", "note": "SiHOCH(CH2N(CH3)2)(CH3)* moves an atom of the slab by 1.09 Å, so it doesn't simply lie on the face as that was cut. On a rigid slab the saddle has no imaginary mode, so its lowest one is left out of the rates.", "rev-vdW-DF2": 0.23, "r²SCAN+rVV10": 0.35, "optB88-vdW": 0.21, "RPBE": 0.0}, {"member": "NiSi₂(111)", "rev-vdW-DF2": 0.28, "r²SCAN+rVV10": 0.32, "optB88-vdW": 0.31, "RPBE": 0.28}, {"member": "δ-Ni₂Si(100)", "note": "On the lowest proposed path DFT found no saddle, and its start relaxed straight to the products. ", "rev-vdW-DF2": 0.25, "r²SCAN+rVV10": 0.1, "optB88-vdW": 0.44, "RPBE": 0.19}], "agreement": {"margin": 0.05, "all methods but RPBE": {"on_each_member's_sign": {"agree": 5, "disagree": 0, "too_close_to_tell": 1}, "on_each_pair's_order": {"agree": 11, "disagree": 2, "too_close_to_tell": 2}}, "all methods": {"on_each_member's_sign": {"agree": 4, "disagree": 0, "too_close_to_tell": 2}, "on_each_pair's_order": {"agree": 10, "disagree": 2, "too_close_to_tell": 3}}, "r²SCAN+rVV10 against rev-vdW-DF2": {"on_each_member's_sign": {"agree": 5, "disagree": 0, "too_close_to_tell": 1}, "on_each_pair's_order": {"agree": 11, "disagree": 0, "too_close_to_tell": 4}, "mean_difference": 0.00833, "mean_absolute_difference_as_percent_of_the_mean_size": 24.9, "mean_absolute_difference_in_changes_between_members_as_percent_of_their_mean_size": 46.3}, "optB88-vdW against rev-vdW-DF2": {"on_each_member's_sign": {"agree": 5, "disagree": 0, "too_close_to_tell": 1}, "on_each_pair's_order": {"agree": 12, "disagree": 0, "too_close_to_tell": 3}, "mean_difference": 0.0583, "mean_absolute_difference_as_percent_of_the_mean_size": 19.8, "mean_absolute_difference_in_changes_between_members_as_percent_of_their_mean_size": 32.0}, "RPBE against rev-vdW-DF2": {"on_each_member's_sign": {"agree": 4, "disagree": 0, "too_close_to_tell": 2}, "on_each_pair's_order": {"agree": 11, "disagree": 0, "too_close_to_tell": 4}, "mean_difference": -0.0633, "mean_absolute_difference_as_percent_of_the_mean_size": 20.3, "mean_absolute_difference_in_changes_between_members_as_percent_of_their_mean_size": 37.9}}}]}